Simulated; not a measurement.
{"formula": "VRuSb", "space_group": "F-43m", "property": "Raman spectrum", "method": {"name": "harmonic modes at Γ, from force constants, Born charges and Raman tensors by perturbation theory in r²SCAN, with Placzek's formula for a powder's areas at 532 nm and 300 K, off resonance", "program": "The DFT code, with our own scripts for the modes, their symmetries and their areas", "known_error": "In our tests on 40 insulators, half of 110 measured Raman lines were met within 1.4%, and nine in ten within 7%; the line of largest area was the one that is measured strongest in 8 of 10 crystals (whose spectra we took from memory), and no efficiency was set against a measured one."}, "notes": ["Strongest means of largest area. Widths aren't calculated, and a narrow line may stand taller.", "Only a few kinds of bond are examined in naming a mode's motion, so it may also stretch others.", "The values leave out spin–orbit coupling."], "caution": "Some of these results are doubtful; see the notes after them.", "values": {"lines_allowed_by_symmetry": 2, "strongest_line_cm-1": 195, "strongest_line_percent_of_area": 94, "strongest_line_efficiency_1e-9_per_cm_per_sr": 12000, "total_efficiency_1e-9_per_cm_per_sr": 12000, "lines": [{"frequency_cm-1": 195, "symmetry": "T2", "area_percent_of_strongest": 100, "kinetic_energy_and_motion": "V 77%, Sb 22%"}, {"frequency_cm-1": 239, "symmetry": "T2", "area_percent_of_strongest": 6, "kinetic_energy_and_motion": "Ru 62%, Sb 34%; stretches Ru–Sb"}], "optical_modes_by_where_symmetry_allows_them": {"Raman and infrared": "2T2"}, "mean_electronic_permittivity": 26.71}, "structure": {"cell": {"a": 6.007}, "sites": [["V", "4a", 0, 0, 0], ["Ru", "4c", 0.25, 0.25, 0.25], ["Sb", "4b", 0.5, 0.5, 0.5]], "relaxed_in": "r²SCAN", "starting_structure": "a calculated one from the Materials Project"}, "ground_state": {"method": "r²SCAN", "program": "dft", "energy_above_hull_meV_per_atom": 14, "magnetic_order": "none"}, "notes_on_the_results": {"notes": ["With a least direct gap of only 1.25 eV in r²SCAN, the Raman strengths are rough, and in our test a gap of 1.2 eV gave ZnO the wrong strongest line. They grow fast as a gap narrows, so any error in the gap shows in them, and a laser of 2.33 eV that is near the real gap, or above it, gives other strengths, by resonance.", "Polar modes are given at their transverse frequencies, with only the Raman area that is scattered within about 15 cm⁻¹ of those. Their longitudinal and oblique waves scatter at other frequencies, up to 305 cm⁻¹, and are left out of the lines, the total and the shares.", "A separate calculation of its harmonic spectrum, by frozen waves, found no imaginary mode at its own wavevectors.", "The remaining notes are on the crystal's structure and ground state.", "In r²SCAN, a gap as narrow as this crystal's is often half the real one, or less."]}, "run_times": {"this_property": ["r²SCAN DFPT Γ-point phonons, permittivity and Born charges with their ground state (3 atoms, 432 k-points, further k-points of its own for the field's response): 19 s on 4 vCPUs (AMD EPYC).", "r²SCAN DFPT Raman tensors and χ⁽²⁾ with their ground state (3 atoms, 6×6×6 k-mesh, 8×8×8 k-mesh for the density and further k-points of its own for the field's response): 22 s on 16 vCPUs (AMD EPYC).", "Together these used 7.1 vCPU-minutes."]}}